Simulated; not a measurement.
{"formula": "CsPd2F5", "space_group": "Imma", "property": "lattice thermal conductivity", "of": {"temperature_K": 300}, "method": {"name": "the phonons' Boltzmann equation with three-phonon, four-phonon and isotope scattering but none by spins, and wave-like tunnelling between branches, on forces from r²SCAN", "program": "The DFT code, phono3py 4.13 and FourPhonon 1.3, with our own scripts for the force constants", "known_error": "In our test of r²SCAN near 300 K on 7 crystals with such strongly damped phonons, it was typically a factor of 1.4 from the measured value, and mostly too low. None of those was a metal or a magnet, or held hydrogen."}, "notes": ["The conductivity is a mean over directions, for the perfect lattice as it is at 0 K, whether or not that survives to this temperature.", "The force constants were fitted to the forces in 86 randomly displaced supercells, with Born charges found by perturbation theory with PBEsol+U, on the crystal as relaxed in that, with a U of 3.5 eV on Pd.", "The forces are those of the antiferromagnetic state that was calculated, at 0 K. Heat that the spins carry is left out, and so is their scattering of phonons. That scattering would lower the lattice's part, above all where the spins are disordered. In our test at 300 K, MnF₂, MnO and MnTe, and NiO and Fe₂O₃ with a U, came out at 0.7 to 1.4 times their measured conductivities, but Cr₂O₃ at 3.4 times.", "The strongest bonds set the cubic forces' share, which says little of a loosely held atom.", "The carriers' medians are weighted by the heat that each mode carries, and that of the free path needn't be the product of the other two. These medians follow whichever modes still carry the heat, so more scattering can raise them.", "The carriers' speed along a direction is only its part that way, and the figures that name no direction are of the mean.", "Branches are counted from the lowest at each wavevector.", "The phonons' mesh has 490 wavevectors, and a listed mode's share of the heat is that of all its equivalent wavevectors together. The modes nearest Γ also stand for the longer waves that the mesh misses, so their shares, and those of the lowest frequencies, depend on the mesh. The four-phonon rates are sampled at random, so the lifetime and share of a mode that is scattered mostly that way can be far off.", "Tunnelling between branches is in the conductivity, and is left out of the shares of the heat and of the medians.", "An element's sites are numbered in the order in which the structure lists them.", "The heat capacity and the diffusivity too are the vibrations' alone.", "Wavevectors q are in the reciprocal axes of the conventional cell.", "The remaining notes are on the crystal's structure and ground state.", "r²SCAN can choose the wrong magnetic order, or give one to a crystal that really has none."], "caution": "Some of these results are doubtful; see the notes after them.", "values": {"conductivity_W_per_m_K": 1.3, "conductivity_by_axis_W_per_m_K": {"a": 0.84, "b": 1.7, "c": 1.2}, "isotopically_pure_conductivity_W_per_m_K": 1.3, "conductivity_in_100_nm_grains_W_per_m_K": 1.1, "conductivity_by_axis_within_one_100_nm_grain_W_per_m_K": {"a": 0.71, "b": 1.6, "c": 1.1}, "frequency_below_which_heat_is_carried_in_100_nm_grains_cm-1": {"50%": 52, "90%": 273}, "percent_of_heat_by_the_lowest_three_branches_in_100_nm_grains": 48, "lattice_thermal_diffusivity_mm2_per_s": 0.6, "isochoric_heat_capacity_MJ_per_m3_K": 2.12, "heat_carriers": {"median_free_path_nm": 5.9, "median_speed_km_per_s": 1.6, "median_lifetime_ps": 3.5, "percent_of_heat_capacity_that_carries_half_the_heat": 1.6}, "heat_carriers_along_the_best_direction": {"median_speed_km_per_s": 1.3, "median_lifetime_ps": 2.5, "percent_of_heat_capacity_that_carries_half_the_heat": 1.6}, "heat_carriers_along_the_worst_direction": {"median_speed_km_per_s": 1.1, "median_lifetime_ps": 7.4, "percent_of_heat_capacity_that_carries_half_the_heat": 0.45}, "frequency_below_which_heat_is_carried_cm-1": {"50%": 36, "90%": 259}, "percent_of_heat_by_frequency_cm-1": {"0 to 50": 57, "50 to 100": 15, "100 to 150": 8, "150 to 200": 5, "200 to 250": 4, "250 to 300": 5, "300 to 350": 2, "over 350": 4}, "percent_of_heat_by_branch": {"1": 21, "2": 20, "3": 15, "4": 1, "5": 2, "6": 3, "7 to 48": 39}, "modes_that_carry_the_most_heat": [{"branch": 1, "at": "q = (1/7, 1/7, 0)", "equivalent_wavevectors": 4, "frequency_cm-1": 14, "speed_km_per_s": 1.8, "lifetime_ps": 40, "percent_of_heat": 2.8}, {"branch": 3, "at": "q = (1/7, 0, 0)", "equivalent_wavevectors": 2, "frequency_cm-1": 20, "speed_km_per_s": 2.7, "lifetime_ps": 22, "percent_of_heat": 2.2}, {"branch": 3, "at": "q = (0, 1/7, 0)", "equivalent_wavevectors": 2, "frequency_cm-1": 25, "speed_km_per_s": 4.1, "lifetime_ps": 12, "percent_of_heat": 2.0}, {"branch": 3, "at": "q = (1/7, 0, 1/5)", "equivalent_wavevectors": 4, "frequency_cm-1": 26, "speed_km_per_s": 2.6, "lifetime_ps": 13, "percent_of_heat": 1.9}, {"branch": 3, "at": "q = (0, 0, 1/5)", "equivalent_wavevectors": 2, "frequency_cm-1": 21, "speed_km_per_s": 3.2, "lifetime_ps": 17, "percent_of_heat": 1.9}, {"branch": 2, "at": "q = (0, 1/7, 0)", "equivalent_wavevectors": 2, "frequency_cm-1": 12, "speed_km_per_s": 1.9, "lifetime_ps": 47, "percent_of_heat": 1.9}, {"branch": 3, "at": "q = (1/7, 1/7, 0)", "equivalent_wavevectors": 4, "frequency_cm-1": 32, "speed_km_per_s": 3.5, "lifetime_ps": 7.3, "percent_of_heat": 1.9}, {"branch": 2, "at": "q = (1/7, 0, 1/5)", "equivalent_wavevectors": 4, "frequency_cm-1": 17, "speed_km_per_s": 1.8, "lifetime_ps": 24, "percent_of_heat": 1.7}], "heat_capacity_weighted_anharmonic_linewidth_percent_of_frequency": 5.4, "that_linewidth_without_four_phonon_scattering_percent": 3.6, "cubic_forces_at_classical_thermal_displacements_percent_of_harmonic": 23, "four_phonon_percent_of_heat_carrying_phonons_scattering": 21, "tunnelling_percent_of_conductivity": 24}, "structure": {"cell": {"a": 6.47, "b": 7.925, "c": 10.732}, "sites": [["Cs", "4e", 0, 0.25, 0.6105], ["Pd", "4a", 0, 0, 0], ["Pd", "4c", 0.25, 0.25, 0.25], ["F", "4e", 0, 0.25, 0.9174], ["F", "16j", 0.2542, 0.0736, 0.1204]], "relaxed_in": "r²SCAN", "starting_structure": "a measured one from the Crystallography Open Database"}, "ground_state": {"method": "r²SCAN", "program": "dft", "energy_above_hull_meV_per_atom": 0, "magnetic_order": "antiferromagnetic"}, "notes_on_the_results": {"notes": ["The conductivity would be 28% higher without four-phonon scattering, and 1% lower in the relaxation-time approximation.", "Our own correction for the longest sound waves, which phono3py's mesh samples poorly, gives 9% of the conductivity.", "The grains' walls are taken to scatter every phonon. The conductivity in grains includes 0.30 W/(m K) of tunnelling, which was calculated again with the walls' scattering added to the modes' widths. The values by axis within one grain include tunnelling.", "Tunnelling isn't calculated again for the mean values without four-phonon scattering and with one isotope of each element, but is held at 0.30 W/(m K).", "By the fitted force constants, the lowest optical mode at Γ is 44 cm⁻¹, moving the atoms mostly along c, with 69% of its kinetic energy on Cs and 23% on Pd (13% on Pd1); and the lowest mode of the waves that double the cell, at the zone-boundary point q = (0, 0, 1), is 20 cm⁻¹, with 40% of its kinetic energy on F (34% on F2), 34% on Cs and 27% on Pd (27% on Pd1). Under 40 cm⁻¹ the fit can be off by tens of cm⁻¹, and can hide a weak instability. A mode can be low because its atoms are heavy, so these shares needn't show which atom is held most loosely.", "At 300 K its phonons are strongly damped. Heat then also shifts their frequencies, which is left out, and can change the value by a third or more.", "A separate calculation of its harmonic spectrum, by frozen waves, found no imaginary mode at its own wavevectors.", "The remaining notes are on the crystal's structure and ground state.", "Without a U, the gap in r²SCAN of a compound with moments on an open d shell can be several times too narrow."]}, "run_times": {"this_property": ["Drawing of randomly displaced supercells: 2 s on 4 vCPUs (AMD EPYC).", "r²SCAN single point, 90 runs (spin-polarised): from 12 s (48 atoms, 9 k-points) to 74 s (80 atoms, 12 k-points) on 16 vCPUs, summing to 48 min.", "PBEsol+U single point, 4 runs (16 atoms, spin-polarised): from 10 s (3×3×3 k-mesh, light settings) to 15 s (45 k-points) on 4 vCPUs, summing to 50 s.", "PBEsol+U single point (16 atoms, 144 k-points, spin-polarised): 17 s on 16 vCPUs (AMD EPYC).", "PBEsol+U search for the lowest filling of the orbitals, 2 runs (16 atoms, 16 k-points, spin-polarised, light settings): 9 to 11 s each on 4 vCPUs (AMD EPYC).", "PBEsol+U relaxation (16 atoms, 45 k-points, spin-polarised, 5 steps): 14 s on 16 vCPUs (AMD EPYC).", "PBEsol+U single point with band energies, 3 runs (16 atoms, 144 k-points, spin-polarised): from 17 s (bands at 42 k-points) to 20 s (bands at 30 k-points) on 16 vCPUs (AMD EPYC), summing to 55 s.", "PBEsol+U DFPT permittivity and Born charges with their ground state (16 atoms, 72 k-points, further k-points of its own for the field's response, spin-polarised): 49 s on 16 vCPUs (AMD EPYC).", "phono3py and FourPhonon, phonon Boltzmann transport with three-phonon scattering and randomly sampled four-phonon processes, after a fit of force constants to given forces (16 atoms, 490 three-phonon q-points): 4.5 min on 16 vCPUs (AMD EPYC).", "Together these used 15 vCPU-hours."]}}